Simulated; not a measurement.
{"formula": "Cs4Cu2BiAs", "space_group": "Amm2", "property": "effective masses", "method": {"name": "r²SCAN+rVV10 without spin–orbit coupling or phonons, as the bare bands' conductivity masses, averaged over each edge's carriers at 300 K", "program": "The DFT code and BoltzTraP2 26.3.1", "known_error": "Without spin–orbit coupling, masses in compounds of Tl, Pb, Bi, Po or At can be far off, and in our tests on two lead chalcogenides were about four times the measured ones or more."}, "notes": ["A carrier's mass is the harmonic mean over directions.", "The distance to the next band is the least at one k-point, among the states within 0.1 eV of the edge.", "Spin–orbit coupling on its heavy atoms can change the masses markedly.", "Coordinates of k are in the reciprocal axes of the conventional cell.", "The remaining notes are on the crystal's structure and ground state.", "The gap in r²SCAN+rVV10 is typically 20 to 30% too narrow, by our tests."], "caution": "Some of these results are doubtful; see the notes after them.", "values": {"electron_mass_mₑ": 0.48, "electron_masses_by_direction_mₑ": {"along c": 0.41, "along a": 0.49, "along b": 0.57}, "electron_density_of_states_mass_mₑ": 0.91, "effective_density_of_conduction_states_at_300_K_per_cm3": 2.2e+19, "conduction_bottom_at": "zone-boundary point k = (0, 0.5, 0.5)", "distance_to_the_next_conduction_band_eV": 0.31, "hole_mass_mₑ": 2.1, "hole_masses_by_direction_mₑ": {"along b": 1.4, "along a": 2.3, "along c": 3.7}, "hole_density_of_states_mass_mₑ": 3.0, "effective_density_of_valence_states_at_300_K_per_cm3": 1.3e+20, "valence_top_at": "Γ", "distance_to_the_next_valence_band_eV": 0.06}, "structure": {"cell": {"a": 6.628, "b": 11.518, "c": 7.738}, "sites": [["Cs", "4d", 0, 0.1598, 0], ["Cs", "4e", 0.5, 0.1717, 0.3331], ["Cu", "4c", 0.2976, 0, 0.6929], ["Bi", "2a", 0, 0, 0.4736], ["As", "2b", 0.5, 0, 0.9336]], "relaxed_in": "r²SCAN+rVV10", "starting_structure": "a calculated one from the Open Quantum Materials Database"}, "ground_state": {"method": "r²SCAN+rVV10", "program": "dft", "energy_above_hull_meV_per_atom": 39, "magnetic_order": "none"}, "notes_on_the_results": {"notes": ["HSE06 puts the conduction bottom at Γ, so the electrons' masses may differ from these.", "With spin–orbit coupling the valence top is at a point near k = (0.46, 0, 0.5), so the holes' masses may differ from these."]}, "run_times": {"this_property": ["r²SCAN+rVV10 single point with band energies (8 atoms, 36 k-points, bands at 39 k-points): 33 s on 4 vCPUs (Intel Xeon).", "r²SCAN+rVV10 single point with band energies, 5 runs (8 atoms, 36 k-points): from 16 s (bands at 233 k-points) to 38 s (bands at 320 k-points) on 16 vCPUs (Intel Xeon), summing to 2.0 min.", "BoltzTraP2, band interpolation and Boltzmann transport (8 atoms, 5 bands, 710 irreducible k-points): 16 s on 4 vCPUs (AMD EPYC).", "Together these used 35 vCPU-minutes."]}}